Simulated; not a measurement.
{"formula": "Y8MgAg2", "space_group": "C2/m", "property": "magnetic ground state among collinear orders", "method": {"name": "r²SCAN", "program": "dft", "known_error": "On metals with no moment on V to Ni or in an f shell in our tests, it told rightly whether a magnet has a net moment or is an antiferromagnet in 4 of 7, gave moments to 7 of 18 that have no magnetic order, and made weak magnets' moments several times too large. Its competing phases and elements may have used any of our builds. Put on one zero, their energies agreed within 0.13 meV per atom in nine of ten, but about one magnetic run in fifty ended in another state."}, "notes": ["The moments are spins alone, and a site's is that within a sphere whose radius is about 0.4 of its atom's shortest bond.", "A label such as Y1 counts that element's sites, in the structure's order.", "The polarisation is averaged over about 0.1 eV."], "caution": "Some of these results are doubtful; see the notes after them.", "structure": {"cell": {"a": 17.938, "b": 5.276, "c": 7.129, "beta": 108.83}, "sites": [["Y", "4i", 0.0954, 0, 0.4699], ["Y", "4i", 0.1741, 0, 0.9785], ["Y", "4i", 0.3087, 0, 0.6947], ["Y", "4i", 0.4681, 0, 0.2231], ["Mg", "2a", 0, 0, 0], ["Ag", "4i", 0.3175, 0, 0.2975]], "relaxed_in": "r²SCAN", "starting_structure": "a calculated one from the Alexandria database"}, "values": {"magnetic_order": "ferromagnetic", "kind_of_order_is_decided_in_this_method": false, "net_moment_μB_per_formula_unit": 0.52, "magnetisation_T": 0.019, "site_moments_μB": {"Y1": 0.11, "Y2": -0.03, "Y4": 0.06}, "spin_polarisation_at_fermi_level_percent": 13, "list_of_orders": [{"order": "parallel spins", "energy_meV_per_magnetic_atom": 0}, {"order": "no moments", "energy_meV_per_magnetic_atom": 4.4}]}, "ground_state": {"method": "r²SCAN", "program": "dft", "energy_above_hull_meV_per_atom": 35}, "notes_on_the_results": {"notes": ["By their coarse meshes of k-points, the list's energies can be several meV off.", "The crystal's relaxation moved far from the starting structure.", "The magnetic order is undecided, since the lowest states are too close to rank with confidence. One of them has no moments, and the values are for another. DFT often gives a metal weak moments that the real one lacks, so this one's may not be real.", "No state is clearly lower than this one, of those found from seven collinear starts. The list's distances and energies, per magnetic atom, are from rougher runs with fewer k-points, on the structure relaxed from parallel spins. With the two compared states relaxed and with the full k-points, the best other state lies 3.1 meV per magnetic atom higher. One rougher run, whose opposed spins are slight within the atomic spheres, ended 0.3 meV per magnetic atom above parallel spins, and isn't counted among the other states. The atoms that count as magnetic here are half of the Y."]}}